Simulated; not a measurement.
{"material": "SrPd2Si2", "space_group": "I4/mmm (139)", "method": "Plane-wave PAW DFT in our DFT code, on a perfect, fully ordered crystal, which may really be disordered, or stable only at another pressure or temperature. The main method, r²SCAN, relaxed it at 0 K within its space group, and searched its primitive cell for a lower electronic or magnetic state. Its Fermi surface is in r²SCAN, PBEsol, LAK (the meta-GGA of Lebeda, Aschebrock and Kümmel), HSE06 and r²SCAN with spin–orbit coupling, all from that structure and any moments, with no further search. Spin–orbit coupling is left out unless it's named. The interpolated bands were cut into sheets at a row of energies, for a thermal mean at 295 K, and Chambers's formula was summed over the electrons' semiclassical orbits on them, without magnetic breakdown. Except in any section on phonons, the scattering isn't calculated. Every state is assumed to have either the same mean free path λ or the same relaxation time, whose size then cancels from the weak-field Hall coefficient. In r²SCAN with spin–orbit coupling the sheets are the program's coarser ones, since the run with the usual ones failed. The Hall tensors for assumed scattering in r²SCAN with spin–orbit coupling, at 295 K, and any bands' parts of them, come instead from further runs, in which our own code summed the weak-field limit of Chambers's formula over the sheets' triangles, with no orbits. Those sheets were cut at the usual accuracy, though in r²SCAN with spin–orbit coupling without the program's optional refinement.", "definitions": "The Hall tensor R is that of E = (R B) × J, and is negative for electrons. Its mean is a third of its trace. The Hall density is 1/|eR|, from that mean, and counts the carriers only for a single round pocket. ρλ is the resistivity times an equal path, and its mean is that of the mean conductivity. The Hall mobility is the size of the mean R over the mean resistivity, so in an anisotropic metal it mixes directions. It's left out where the anisotropy is extreme, or puts it above the mobility for every choice of axes. The ballistic conductance is per area of the named plane. x lies along a, y in the plane of a and b, and z at right angles to both.", "tests": "Our tests, as shares of a Hall tensor's largest component (or of 0.5e-10 m³/C, if that is more), for assumed scattering: in the main method, finer meshes and sheets moved about 4,000 metals' tensors at 0 K by a median 0.3%, about one in 100 by over 10%, and the worst by 56%. Our own sum over the triangles stands in for the orbits where the usual sheets failed, where ρλ differs over tenfold between directions, or where the tensors at 0 and 295 K lie very far apart. In PBEsol, VASP with BoltzTraP2 repeated 131 cells of up to 8 atoms within a median 2.5% for equal paths and 5% for equal times, though a tenth were over about 20% off, and the worst 73%. The finer settings moved the mean transverse magnetoresistance at 100 T nm by a median 0.3% of itself and up to 20%, where it's over 0.001%. HSE06's k-mesh is twice as coarse as the others', and neither it nor the phonons' meshes were tested.", "lab_check": "Our Hall coefficients missed their lab check, which was fixed beforehand for equal paths. In 15 nonmagnetic compounds at room temperature, two of them silicides and none an aluminide, the main method's differed from the measured ones by a median 59%, with one sign wrong, and 5 of 14 elements' signs were wrong too. For equal times the compounds' differed by 57%, with no sign wrong. With the phonons' own scattering they differed by 39%, with no sign wrong, in the 14 that gave a value. Most of the measurements are of films or were read off figures, and three doubtful ones were left out. Other studies of three of our worst misses, which we looked for only afterwards, differ from those used by up to tenfold and lie nearer to ours, so these figures may overstate our errors up to twofold.", "series": ["Crystals in I4/mmm with 2 Pd, 2 Si and 1 X in the primitive cell: Hall coefficients", "Crystals in I4/mmm with 2 Si, 1 Sr and 2 X in the primitive cell: Hall coefficients", "Crystals in I4/mmm with 2 Pd, 1 Sr and 2 X in the primitive cell: Hall coefficients"], "doubts": ["Some of these results are doubtful; see the notes after them."], "with_the_phonons'_scattering": "Its phonons weren't calculated, so its stability is unchecked too.", "Hall_coefficient_at_295_K_for_assumed_scattering_1e-10_m3_C": {"r²SCAN": {"equal_mean_free_paths": {"field along a": 0.263, "field along c": 0.625, "mean": 0.383}, "equal_relaxation_times": {"field along a": 1.11, "field along c": -0.497, "mean": 0.578}}, "PBEsol": {"equal_mean_free_paths": {"field along a": 0.177, "field along c": 0.727, "mean": 0.36}, "equal_relaxation_times": {"field along a": 1.06, "field along c": -0.379, "mean": 0.583}}, "LAK": {"equal_mean_free_paths": {"field along a": 0.277, "field along c": 0.586, "mean": 0.38}, "equal_relaxation_times": {"field along a": 1.1, "field along c": -0.584, "mean": 0.539}}, "HSE06": {"equal_mean_free_paths": {"field along a": 0.185, "field along c": 0.745, "mean": 0.372}, "equal_relaxation_times": {"field along a": 0.979, "field along c": -0.339, "mean": 0.54}}, "r²SCAN with spin–orbit coupling": {"equal_mean_free_paths": {"field along a": 0.275, "field along c": 0.566, "mean": 0.372}, "equal_relaxation_times": {"field along a": 1.14, "field along c": -0.585, "mean": 0.567}}}, "its_mean_for_equal_paths": {"sign": "All 5 methods with a value have it positive, though they share that assumption.", "range_across_methods_1e-10_m3_C": 0.023, "as_percent_of_their_mean_size": 6.2}, "from_that_mean": {"r²SCAN": {"sign": "as of holes", "Hall_density_1e22_per_cm3": 16.3, "Hall_density_per_atom": 3.01, "Hall_mobility_for_each_nm_of_path_cm2_V_s": 0.348}, "PBEsol": {"sign": "as of holes", "Hall_density_1e22_per_cm3": 17.3, "Hall_density_per_atom": 3.2, "Hall_mobility_for_each_nm_of_path_cm2_V_s": 0.329}, "LAK": {"sign": "as of holes", "Hall_density_1e22_per_cm3": 16.4, "Hall_density_per_atom": 3.04, "Hall_mobility_for_each_nm_of_path_cm2_V_s": 0.343}, "HSE06": {"sign": "as of holes", "Hall_density_1e22_per_cm3": 16.8, "Hall_density_per_atom": 3.11, "Hall_mobility_for_each_nm_of_path_cm2_V_s": 0.337}, "r²SCAN with spin–orbit coupling": {"sign": "as of holes", "Hall_density_1e22_per_cm3": 16.8, "Hall_density_per_atom": 3.11, "Hall_mobility_for_each_nm_of_path_cm2_V_s": 0.335}}, "by_band_in_r²SCAN_for_equal_paths": {"about": "The bands near the Fermi level, upwards in energy, but for those with next to no part. Two that a screw axis sticks together on a face of the zone count as one.", "bands": [{"percent_of_the_conductivity": 3.0, "part_of_the_mean_Hall_coefficient_1e-10_m3_C": 0.664}, {"percent_of_the_conductivity": 51.3, "part_of_the_mean_Hall_coefficient_1e-10_m3_C": 1.09}, {"percent_of_the_conductivity": 29.4, "part_of_the_mean_Hall_coefficient_1e-10_m3_C": -0.865}, {"percent_of_the_conductivity": 16.3, "part_of_the_mean_Hall_coefficient_1e-10_m3_C": -0.503}]}, "magnetoresistance": {"about": "The rise of the resistivity in a field, in % and to no finer than 0.001, for equal paths. It depends only on the field times the path. A mean is over fields and currents along x, y and z. These values have no lab check.", "transverse_mean": {"r²SCAN": {"100 T nm": 1.3, "1000 T nm": 33.0}, "PBEsol": {"100 T nm": 1.3, "1000 T nm": 34.0}, "LAK": {"100 T nm": 1.2, "1000 T nm": 33.0}, "HSE06": {"100 T nm": 1.3, "1000 T nm": 34.0}, "r²SCAN with spin–orbit coupling": {"100 T nm": 1.2, "1000 T nm": 32.0}}, "longitudinal_mean": {"r²SCAN": {"100 T nm": 0.71, "1000 T nm": 17.0}, "PBEsol": {"100 T nm": 0.75, "1000 T nm": 17.0}, "LAK": {"100 T nm": 0.71, "1000 T nm": 17.0}, "HSE06": {"100 T nm": 0.72, "1000 T nm": 17.0}, "r²SCAN with spin–orbit coupling": {"100 T nm": 0.62, "1000 T nm": 16.0}}, "in_r²SCAN_at_100_T_nm": {"field along x": {"current along x": 0.63, "current along y": 0.83, "current along z": 1.7}, "field along y": {"current along x": 0.83, "current along y": 0.63, "current along z": 1.7}, "field along z": {"current along x": 1.2, "current along y": 1.2, "current along z": 0.87}}}, "Fermi_surface": {"r²SCAN": {"rho_lambda_1e-16_ohm_m2": {"along a": 10.7, "along c": 11.9, "mean": 11.0}, "mean_speed_1e5_m_s": 6.57, "ballistic_conductance_1e15_S_m2": {"(001)": 0.623, "(100)": 0.693, "(110)": 0.669, "(101)": 0.696, "(111)": 0.684}}, "PBEsol": {"rho_lambda_1e-16_ohm_m2": {"along a": 10.6, "along c": 11.9, "mean": 11.0}, "mean_speed_1e5_m_s": 6.22, "ballistic_conductance_1e15_S_m2": {"(001)": 0.621, "(100)": 0.696, "(110)": 0.674, "(101)": 0.701, "(111)": 0.689}}, "LAK": {"rho_lambda_1e-16_ohm_m2": {"along a": 10.8, "along c": 11.7, "mean": 11.1}, "mean_speed_1e5_m_s": 6.52, "ballistic_conductance_1e15_S_m2": {"(001)": 0.631, "(100)": 0.687, "(110)": 0.663, "(101)": 0.691, "(111)": 0.678}}, "HSE06": {"rho_lambda_1e-16_ohm_m2": {"along a": 10.8, "along c": 11.5, "mean": 11.0}, "mean_speed_1e5_m_s": 7.57, "ballistic_conductance_1e15_S_m2": {"(001)": 0.64, "(100)": 0.689, "(110)": 0.66, "(101)": 0.694, "(111)": 0.675}}, "r²SCAN with spin–orbit coupling": {"rho_lambda_1e-16_ohm_m2": {"along a": 10.7, "along c": 12.1, "mean": 11.1}, "mean_speed_1e5_m_s": 6.49, "ballistic_conductance_1e15_S_m2": {"(001)": 0.609, "(100)": 0.688, "(110)": 0.666, "(101)": 0.691, "(111)": 0.68}}}, "at_0_K": {"Hall_coefficient_1e-10_m3_C": {"r²SCAN": {"equal_mean_free_paths": {"field along a": 0.248, "field along c": 0.618, "mean": 0.371}, "equal_relaxation_times": {"field along a": 1.09, "field along c": -0.498, "mean": 0.564}}}, "largest_change_of_a_component_with_finer_meshes_and_sheets_in_r²SCAN": {"equal_mean_free_paths": {"1e-10_m3_C": 0.0, "percent_of_the_largest_component": 0.0}, "equal_relaxation_times": {"1e-10_m3_C": 0.001, "percent_of_the_largest_component": 0.1}}}, "copper_calculated_likewise": {"Hall_coefficient_at_295_K_1e-10_m3_C": {"with_the_phonons'_scattering": {"r²SCAN": -0.399, "PBEsol": -0.389, "RPBE": -0.477}, "equal_mean_free_paths": {"r²SCAN": -0.357, "PBEsol": -0.358, "LAK": -0.35, "HSE06": -0.375}, "equal_relaxation_times": {"r²SCAN": -0.452, "PBEsol": -0.453, "LAK": -0.444, "HSE06": -0.472}}, "transverse_magnetoresistance_at_100_T_nm_percent": {"r²SCAN": 0.027, "PBEsol": 0.027, "LAK": 0.027, "HSE06": 0.028}}, "structure_in_r²SCAN": {"conventional_cell": {"lengths_A": [4.3081, 4.3081, 9.9688], "angles_deg": [90.0, 90.0, 90.0]}, "primitive_vectors_A": [[-2.1541, 2.1541, 4.9844], [2.1541, -2.1541, 4.9844], [2.1541, 2.1541, -4.9844]], "fractional_sites": [["Sr", 0.0, 0.0, 0.0], ["Pd", 0.75, 0.25, 0.5], ["Pd", 0.25, 0.75, 0.5], ["Si", 0.3733, 0.3733, 0.0], ["Si", 0.6267, 0.6267, 0.0]]}, "notes_on_the_results": {"doubts": ["In HSE06 the program warned of a possible lower state, with a gap or unpaired spins, though true metals can get that warning too. None was searched for.", "For a field along at least one axis, the Hall coefficient's sign depends on the scattering.", "In r²SCAN its bands' parts of the mean Hall coefficient for equal paths nearly cancel, so unequal scattering could change even its sign."]}, "run_times": ["r²SCAN relaxation of the crystal, with a search for lower electronic states, in our DFT code (5 atoms): 192 s on 32 vCPUs (AMD EPYC).", "r²SCAN Fermi sheets at 295 K, with their orbits in a magnetic field, in our DFT code (5 atoms): 501 s on 16 vCPUs (Intel Xeon).", "r²SCAN Fermi sheets at 0 K, with their orbits in a magnetic field, in our DFT code, 2 runs (5 atoms): 24 to 50 s each on 16 vCPUs (AMD EPYC).", "PBEsol Fermi sheets at 295 K, with their orbits in a magnetic field, in our DFT code (5 atoms): 178 s on 16 vCPUs (AMD EPYC).", "LAK Fermi sheets at 295 K, with their orbits in a magnetic field, in our DFT code (5 atoms): 371 s on 16 vCPUs (Intel Xeon).", "HSE06 Fermi sheets at 295 K, with their orbits in a magnetic field, in our DFT code (5 atoms): 559 s on 16 vCPUs (Intel Xeon).", "r²SCAN with spin–orbit coupling Fermi sheets at 295 K, with their orbits in a magnetic field, in our DFT code, in which at least one calculation stopped for want of memory: 125 s on 16 vCPUs (Intel Xeon).", "r²SCAN with spin–orbit coupling Fermi sheets at 295 K, with their orbits in a magnetic field, in our DFT code (5 atoms): 49 s on 16 vCPUs (AMD EPYC).", "r²SCAN with spin–orbit coupling Fermi sheets at 295 K, for the sum over their triangles, in our DFT code (5 atoms): 95 s on 16 vCPUs (Intel Xeon)."]}